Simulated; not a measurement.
{"formula": "FeRuRh2Ir4", "space_group": "P4/mmm", "property": "magnetic ordering temperature, exchange couplings and magnons", "method": {"name": "r²SCAN linear response, with a classical Monte Carlo", "program": "The DFT code and UppASD 6.0.2"}, "notes": ["The spins are turned slightly, with all the electrons free to relax, and the energy is mapped on E = −Σ J e·e over pairs of unit vectors, so a positive J favours parallel spins.", "The Curie–Weiss temperature is much rougher than an ordering temperature, and can have the wrong sign where couplings compete.", "A coupling's neighbours are the number of such pairs that an atom of its first site has, on average.", "The values leave out spin–orbit coupling.", "The remaining notes are on the crystal's structure and ground state.", "r²SCAN puts the magnetic metals Cr, Fe and Co too low in energy beside many of their compounds, so one that has been made can seem unstable, most of all where that element is among its competing phases.", "r²SCAN can give a metal moments that are too large, or that the real one lacks, and can choose the wrong order."], "caution": "Some of these results are doubtful; see the notes after them.", "values": {"neel_temperature_K": 329, "mean_field_temperature_K": 416, "curie_weiss_temperature_K": -108, "model_keeps_the_order": true, "magnon_bandwidth_meV": 107, "fastest_magnon_speed_km_per_s": 49, "mean_spins_with_what_they_induce_μB": {"Fe": 2.83}, "chief_couplings": [{"pair": "Fe–Fe", "distance_Å": 3.8, "neighbours": 4, "spins": "half opposed", "J_meV": 10.3}, {"pair": "Fe–Fe", "distance_Å": 5.37, "neighbours": 4, "spins": "opposed", "J_meV": -16.1}, {"pair": "Fe–Fe", "distance_Å": 7.6, "neighbours": 2, "spins": "parallel", "J_meV": 1.5}, {"pair": "Fe–Fe", "distance_Å": 7.6, "neighbours": 2, "spins": "parallel", "J_meV": 0.7}, {"pair": "Fe–Fe", "distance_Å": 8.49, "neighbours": 8, "spins": "half opposed", "J_meV": -2.6}, {"pair": "Fe–Fe", "distance_Å": 8.53, "neighbours": 8, "spins": "half opposed", "J_meV": -2.9}, {"pair": "Fe–Fe", "distance_Å": 10.77, "neighbours": 8, "spins": "parallel", "J_meV": 4.5}]}, "structure": {"cell": {"a": 3.798, "c": 7.634}, "sites": [["Fe", "1a", 0, 0, 0], ["Ru", "1c", 0.5, 0.5, 0], ["Rh", "1b", 0, 0, 0.5], ["Rh", "1d", 0.5, 0.5, 0.5], ["Ir", "4i", 0, 0.5, 0.2472]], "relaxed_in": "r²SCAN", "starting_structure": "a calculated one from the Alexandria database"}, "ground_state": {"method": "r²SCAN", "program": "dft", "energy_above_hull_meV_per_atom": 60, "magnetic_order": "antiferromagnetic"}, "notes_on_the_results": {"notes": ["With all its spins parallel, the crystal lies 14 meV per spin above this order in r²SCAN, which is far less than in the model. So its spins don't follow the model, and none of these values can be relied on.", "In this calculation it is a metal.", "All of one atom's couplings add up to: Fe +105 meV. In such a sum each counts as positive where it favours this order. The model fades them out between 12 and 24 Å, and each sum is of the faded ones, though the chief couplings are given whole. In the model, parallel spins lie 68 meV per spin above this order, with the structure held.", "In the model this order is stable against every small turn, so no spiral, canting or other order lies lower. But the DFT code, with all the couplings that its k-mesh gives and none faded out, warned that the order is unstable. So it is doubtful that the order holds, though the model keeps it.", "Couplings that oppose this order cancel 34% of those that favour it. The Monte Carlo's figure is sensitive to errors in that share.", "The magnons are from linear spin-wave theory without anisotropy. The long waves' speed in the slowest direction couldn't be settled. The higher magnons would be broadened by the electrons' spin flips.", "The response is on a k-mesh of 500 points, with a smearing of 0.1 eV.", "A metal's distant couplings converge slowly. In our test on 142 metals of up to 16 atoms, by the force theorem, a k-mesh 1.5 times as fine, with the couplings faded out by 36 Å, changed the mean-field temperature by a median 1%. It changed those stiffnesses and magnon speeds that we would give as values by a median 3%, and one in ten by over 14%, and it reversed the order's stability against small turns in 9 of the metals."]}, "run_times": {"this_property": ["r²SCAN single point (16 atoms, 72 k-points, spin-polarised, light settings): 32 s on 4 vCPUs (Intel Xeon).", "r²SCAN single point with exchange couplings (16 atoms, 500 k-points, spin-polarised): 27 min on 16 vCPUs (Intel Xeon).", "UppASD, classical Heisenberg Monte Carlo temperature scan with the model's ground state and spin waves (2 spins and 494 couplings per cell, supercells of some thousands of spins): 5.6 min on 2 vCPUs (AMD EPYC).", "Together these used 7.5 vCPU-hours."]}}